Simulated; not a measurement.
{"formula": "Ba3In2O6", "space_group": "I4/mmm", "property": "Seebeck coefficient against doping and temperature", "of": {"carriers": "electrons"}, "method": {"name": "Boltzmann equation at a constant relaxation time, on r²SCAN's bands with spin–orbit coupling", "program": "The DFT code and BoltzTraP2 26.3.1", "known_error": "In our only tests with gaps over 1 eV in r²SCAN, on three oxides and TiCoSb, whose gaps reach 2.2 eV, it fell short of all 14 measured coefficients, typically by a third. Our checks add no k-points between the lines that a note describes, so a value can occasionally be off by several times what they show, above all where many bands cross near an edge, as in a supercell."}, "notes": ["Each mass is that of one parabolic band with as many electrons and the same conductivity or Seebeck coefficient.", "The values without an axis are for grains of all orientations side by side.", "While one sign of carrier conducts, the coefficient depends on how the relaxation time changes with energy, and not on its length. The second set of values has scattering in proportion to the density of states, which in doped crystals missed measurements by more, nearly always falling short, and sometimes had the wrong sign.", "The highest power factor is sought among the dopings of 10¹⁷ to 10²¹ per cm³ that give the coefficient the carriers' own sign, and leave the Fermi level within 0.5 eV of the gap.", "Doping only moves the Fermi level in the static crystal's bands, which is crude at 10²¹ per cm³. Phonon drag and polarons are left out, and whether the crystal can be so doped or so heated isn't calculated.", "The remaining notes are on the crystal's structure and ground state.", "The gap of an oxide of Zn, Cd, In or tetravalent Sn in r²SCAN is often half the real one."], "caution": "Some of these results are doubtful; see the notes after them.", "values": {"net_doping_per_cm3": [1e+18, 1e+19, 1e+20, 1e+21], "seebeck_coefficient_microvolt_per_K": {"300 K": [-379, -192, -66, null], "600 K": [-478, -284, -118, null], "900 K": [-534, -338, -157, null]}, "seebeck_coefficient_with_scattering_by_density_of_states_microvolt_per_K": {"300 K": [-325, -142, -30, null], "600 K": [-416, -224, -78, null], "900 K": [-477, -282, -118, null]}, "seebeck_coefficient_by_axis_microvolt_per_K": {"a": {"300 K": [-382, -196, -71, null], "600 K": [-484, -290, -124, null], "900 K": [-540, -344, -162, null]}, "c": {"300 K": [-362, -173, -19, null], "600 K": [-432, -236, -48, null], "900 K": [-468, -270, -73, null]}}, "conductivity_over_relaxation_time_1e18_per_ohm_m_s": {"300 K": [0.072, 0.7, 6.0, null], "600 K": [0.065, 0.64, 5.8, null], "900 K": [0.06, 0.6, 5.5, null]}, "conductivity_over_relaxation_time_by_axis_1e18_per_ohm_m_s": {"a": {"300 K": [0.091, 0.9, 8.2, null], "600 K": [0.086, 0.85, 8.0, null], "900 K": [0.082, 0.81, 7.8, null]}, "c": {"300 K": [0.033, 0.31, 1.7, null], "600 K": [0.024, 0.23, 1.3, null], "900 K": [0.017, 0.16, 1.0, null]}}, "undoped_seebeck_coefficient_microvolt_per_K": {"900 K": -385}, "undoped_seebeck_coefficient_with_scattering_by_density_of_states_microvolt_per_K": {"900 K": -748}, "undoped_seebeck_coefficient_by_axis_microvolt_per_K": {"a": {"900 K": -354}, "c": {"900 K": -793}}, "undoped_conductivity_over_relaxation_time_1e18_per_ohm_m_s": {"900 K": 0.0017}, "undoped_conductivity_over_relaxation_time_by_axis_1e18_per_ohm_m_s": {"a": {"900 K": 0.0024}, "c": {"900 K": 0.00036}}, "undoped_carriers_of_each_sign_per_cm3": {"900 K": 2.1e+16}, "fermi_level_above_the_conduction_band_bottom_eV": {"300 K": [-0.05, 0.02, 0.16, null], "600 K": [-0.16, -0.03, 0.15, null], "900 K": [-0.29, -0.1, 0.12, null]}, "conductivity_mass_in_electron_masses": {"300 K": [0.39, 0.4, 0.47, null], "600 K": [0.43, 0.44, 0.49, null], "900 K": [0.47, 0.47, 0.51, null]}, "seebeck_mass_in_electron_masses": {"300 K": [0.41, 0.42, 0.49, null], "600 K": [0.44, 0.45, 0.48, null], "900 K": [0.46, 0.46, 0.47, null]}, "highest_power_factor_over_relaxation_time_1e10_W_per_m_K2_s": {"300 K": 2.9, "600 K": 8.2, "900 K": 14}, "doping_at_that_power_factor_per_cm3": {"300 K": 3e+19, "600 K": 7e+19, "900 K": 1e+20}, "seebeck_coefficient_at_that_power_factor_microvolt_per_K": {"300 K": -121, "600 K": -137, "900 K": -151}, "gap_of_these_bands_eV": 1.36}, "structure": {"cell": {"a": 4.203, "c": 21.652}, "sites": [["Ba", "2a", 0, 0, 0], ["Ba", "4e", 0, 0, 0.1831], ["In", "4e", 0, 0, 0.3977], ["O", "4e", 0, 0, 0.3016], ["O", "8g", 0, 0.5, 0.084]], "relaxed_in": "r²SCAN", "starting_structure": "a measured one from the Crystallography Open Database"}, "ground_state": {"method": "r²SCAN", "program": "dft", "energy_above_hull_meV_per_atom": 0, "magnetic_order": "none"}, "notes_on_the_results": {"notes": ["The bands have a gap of 1.36 eV, against a gap of 1.36 eV without spin–orbit coupling.", "Within 0.3 eV of their bottom, the conduction bands have minima at Γ (one valley).", "The sums count the calculated bands' states within 1.2 eV of the band edges, with BoltzTraP2's limit on the Fermi function's argument (fd._FD_XMAX) set to 60. For the second set, our script finds the mean squared velocity at each energy in bins of 0.005 meV, on up to eight randomly shifted k-meshes.", "BoltzTraP2 interpolated the bands from 272 k-points that symmetry leaves distinct, and misses further points near the edges by about 2 meV. The crystal's lattice planes lie up to 10.8 Å apart, so each k-point near a band edge was put on a line of 12 across the zone, at right angles to those planes. As a check, the sums were repeated with lines of half as many, and with a Fourier series that is smoother from one line to the next, each time with other random shifts. That changes the given tables of Seebeck coefficients and conductivities by 1% or less, with a coefficient's size taken as at least 86 μV/K and at most 500.", "The undoped values hang on the gap, and the coefficient above all on the assumption that electrons and holes have the same relaxation time. At 900 K they hold only for a perfect crystal, since a real one's defects can outnumber so few carriers. At 300 and 600 K so few carriers cross the gap that they aren't given.", "A null Seebeck coefficient at one doping is where the Fermi level would lie over 0.5 eV beyond the gap, which wasn't calculated."]}, "run_times": {"this_property": ["r²SCAN+SOC single point with band energies, 3 runs (11 atoms, 64 k-points): from 16 s (bands at 30 k-points) to 34 s (bands at 50 k-points) on 16 vCPUs, summing to 78 s.", "r²SCAN+SOC single point with band energies (11 atoms, 64 k-points, bands at 154 k-points): 5.1 min on 4 vCPUs (Intel Xeon).", "BoltzTraP2, band interpolation and Boltzmann transport, 3 runs (11 atoms, 11 bands): from 18 s (183 irreducible k-points) to 19 s (272 irreducible k-points) on 4 vCPUs (AMD EPYC), summing to 55 s.", "BoltzTraP2, band interpolation and search for valleys (11 atoms, 11 bands, 124 irreducible k-points): 2 s on 4 vCPUs (Intel Xeon).", "Together these used 45 vCPU-minutes."]}}